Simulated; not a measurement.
{"formula": "Mg2AlTaN4", "space_group": "Pmn2_1", "property": "effective masses", "method": {"name": "r²SCAN without spin–orbit coupling or phonons, as the bare bands' conductivity masses, averaged over each edge's carriers at 300 K", "program": "The DFT code and BoltzTraP2 26.3.1", "known_error": "In our tests against HSE06 with spin–orbit coupling, r²SCAN's mean masses were 8% off for the electrons of 12 semiconductors and 13% off for the holes of nine, which were mostly too light."}, "notes": ["A carrier's mass is the harmonic mean over directions.", "The distance to the next band is the least at one k-point, among the states within 0.1 eV of the edge.", "Spin–orbit coupling on its heavy atoms can change the masses markedly.", "Coordinates of k are in the reciprocal axes of the conventional cell.", "The remaining notes are on the crystal's structure and ground state.", "The gap in r²SCAN is typically 20 to 30% too narrow, by our tests."], "structure": {"cell": {"a": 6.572, "b": 5.822, "c": 5.156}, "sites": [["Mg", "4b", 0.2498, 0.1669, 0], ["Al", "2a", 0, 0.3327, 0.4915], ["Ta", "2a", 0, 0.6586, 0.9934], ["N", "2a", 0, 0.3492, 0.1252], ["N", "2a", 0, 0.6388, 0.6194], ["N", "4b", 0.2466, 0.1827, 0.589]], "relaxed_in": "r²SCAN", "starting_structure": "a calculated one from the Alexandria database"}, "values": {"electron_mass_mₑ": 1.1, "electron_masses_by_direction_mₑ": {"along c": 0.86, "along a": 1.1, "along b": 1.3}, "electron_density_of_states_mass_mₑ": 1.6, "effective_density_of_conduction_states_at_300_K_per_cm3": 5.1e+19, "conduction_bottom_at": "near k = (0, 0.28, 0)", "distance_to_the_next_conduction_band_eV": 0.08, "hole_mass_mₑ": 1.7, "hole_masses_by_direction_mₑ": {"along c": 1.4, "along a": 1.8, "along b": 2.4}, "hole_density_of_states_mass_mₑ": 2.7, "effective_density_of_valence_states_at_300_K_per_cm3": 1.1e+20, "valence_top_at": "near k = (0, 0, 0.43)", "distance_to_the_next_valence_band_eV": 0.0}, "ground_state": {"method": "r²SCAN", "program": "dft", "energy_above_hull_meV_per_atom": 54, "magnetic_order": "none"}, "run_times": {"this_property": ["r²SCAN single point with band energies, 2 runs (16 atoms, 48 k-points): 11 s (bands at 2 k-points) and 25 s (bands at 60 k-points) on 4 vCPUs (AMD EPYC).", "r²SCAN single point with band energies, 5 runs (16 atoms, 48 k-points): from 10 s (bands at 89 k-points) to 21 s (bands at 320 k-points) on 16 vCPUs (AMD EPYC), summing to 86 s.", "BoltzTraP2, band interpolation and Boltzmann transport (16 atoms, 6 bands, 639 irreducible k-points): 26 s on 4 vCPUs (AMD EPYC).", "Together these used 27 vCPU-minutes."]}}